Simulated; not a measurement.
{"formula": "SmRu4B4", "space_group": "I4_1/acd", "property": "Bader charges", "method": {"name": "r²SCAN, with Bader's analysis of the density", "program": "our DFT code", "known_error": "In our tests on ten compounds of lanthanides with 4f in the core, our DFT code's charge on the lanthanide was 0.03 to 0.08 e higher than VASP's, and no other element's differed by more."}, "notes": ["A Bader charge is not an oxidation state: in a salt it's usually smaller, and in an alloy it also counts how the atoms share the space.", "Our own script averages the atoms' charges, and gives any maximum of the density on a bond between two like atoms of a non-metal or metalloid to those atoms.", "Electrons between the atoms, as in an electride, count as an atom's unless the density has a maximum there.", "The remaining notes are on the crystal's structure and ground state.", "A real form can lie above another if it is made at high pressure or temperature. DFT can also misrank two forms, as r²SCAN puts rutile above anatase, and hcp Co above bcc.", "Sm is calculated as trivalent, with its 4f electrons held in the core, so their moment and levels are left out. Its PAW file is pslibrary's, regenerated with an added f projector that was set by agreement with VASP."], "caution": "The crystal's structure or ground state is in some doubt; see the notes after the results.", "structure": {"origin_choice": 2, "cell": {"a": 7.485, "c": 15.034}, "sites": [["Sm", "8b", 0, 0.25, 0.125], ["Ru", "32g", 0.1154, 0.1038, 0.4366], ["B", "32g", 0.1429, 0.0834, 0.2935]], "relaxed_in": "r²SCAN", "starting_structure": "a calculated one from the Materials Project"}, "values": {"mean_charges_e": {"Sm": 1.64, "Ru": -0.16, "B": -0.25}, "mean_basin_volumes_Å3": {"Sm": 15.4, "Ru": 14.6, "B": 7.9}}, "ground_state": {"method": "r²SCAN", "program": "our DFT code", "energy_above_hull_meV_per_atom": 16, "magnetic_order_without_4f_moments": "none"}, "notes_on_the_results": {"notes": ["The remaining notes are on the crystal's structure and ground state.", "Another structure of this formula, one built by analogy with a form of SmOs₄B₄, in space group P4_2/n, lies 16 meV per atom below the crystal."]}, "run_times": {"this_property": ["Our DFT code, r²SCAN single point with Bader charges (36 atoms, 200 k-points): 45 s on 16 vCPUs (AMD EPYC)."]}}